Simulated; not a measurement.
{"formula": "Ca2ScPt3Si4", "space_group": "P-4m2", "property": "orbital make-up of the electronic states", "method": {"name": "r²SCAN, with Löwdin's projections of the states", "program": "our DFT code", "known_error": "In our tests on 61 crystals, our DFT code and VASP agreed within 0.05 eV on a centre and 1 point on a share nine times in ten, but another choice of orbitals often changes a share by 10 to 60% of itself, and typically moves a centre by 0.1 eV, or by 0.3 for an early metal's d and 0.7 for a metal's p."}, "notes": ["Our DFT code projects the states on free atoms' orbitals, made orthogonal by Löwdin's method, and our own script averages over energy, so counts and shares are approximate.", "A shell's centre is the mean energy of the middle 80% of its filled states, over all its element's atoms, and its marks are the means around their 10% and 90% points. Its count includes its share of the bonds, so a formally empty shell has one too.", "Energies are from the Fermi level, and states are counted down to −12 eV, or −17 for Sc 3d and Si 3p. A shell may have gaps between its marks, so its centre is a mean and needn't be a level. Weight in a distant band can pull a mark far out, and the centre too.", "Densities of states are of both spins, and are converged to about 5%, except beside narrow peaks and in dips. Those at the Fermi level are averaged over about 0.1 eV, so beside a steep edge they take in its tail.", "The rest of the states lies in shells that aren't named, such as most elements' outer s, or in no orbital, as between the atoms. Most metals' empty p shells aren't projected on, so their neighbours' counts and shares take in part of that weight.", "The empty d shell of Ca is projected on for the shares, and not for the counts.", "The d shells of Ca and Sc are wide enough to take in part of the neighbours' states, so their weight in the filled states and at the Fermi level can be too high.", "These states are calculated without spin–orbit coupling, which would split Pt 5d."], "structure": {"cell": {"a": 4.154, "c": 10.629}, "sites": [["Ca", "2g", 0, 0.5, 0.2583], ["Sc", "1a", 0, 0, 0], ["Pt", "1b", 0.5, 0.5, 0], ["Pt", "2g", 0, 0.5, 0.6178], ["Si", "1c", 0.5, 0.5, 0.5], ["Si", "1d", 0, 0, 0.5], ["Si", "2g", 0, 0.5, 0.8462]], "relaxed_in": "r²SCAN", "starting_structure": "a calculated one from the Alexandria database"}, "values": {"filled_shells": {"Sc 3d": {"electrons_per_atom": 1.9, "centre_eV": -1.97, "lower_mark_eV": -6.0, "upper_mark_eV": -0.2}, "Pt 5d": {"electrons_per_atom": 9.0, "centre_eV": -4.17, "lower_mark_eV": -6.2, "upper_mark_eV": -2.1}, "Si 3p": {"electrons_per_atom": 3.2, "centre_eV": -3.23, "lower_mark_eV": -6.9, "upper_mark_eV": -0.5}}, "states_at_the_fermi_level_per_eV_per_atom": 0.46, "mean_states_per_eV_per_atom_in_ranges_from_the_fermi_level": {"−1.5 to 0 eV": 0.57, "−0.3 to 0 eV": 0.57, "0 to 0.3 eV": 0.37, "0 to 1.5 eV": 0.32}, "shares_at_the_fermi_level_percent": {"Si 3p": 40, "Pt 5d": 19, "Sc 3d": 16, "Ca 3d": 12, "the rest": 14}, "states_at_the_fermi_level_per_eV_per_atom_of_its_element": {"Ca 3d": 0.26, "Sc 3d": 0.73, "Pt 5d": 0.29, "Si 3p": 0.45}}, "ground_state": {"method": "r²SCAN", "program": "our DFT code", "energy_above_hull_meV_per_atom": 113, "magnetic_order": "none"}, "notes_on_the_results": {"notes": ["Within 1.5 eV of the Fermi level the density of states, per eV and atom and averaged over about 0.1 eV, is highest (0.68) at the upper end of that range. Within 1.5 eV of the Fermi level it is lowest (0.20) at +1.20 eV."]}, "run_times": {"this_property": ["Our DFT code, r²SCAN single point with density of states, 2 runs (10 atoms, 324 k-points, 1,792-point k-mesh for the density of states): 19 s each on 16 vCPUs (AMD EPYC).", "Of these, the runs added for the analysis of the shells (methods run: r²SCAN) used 5.1 vCPU-minutes.", "Of these, the runs added for the analysis of the Fermi level (methods run: r²SCAN) used 5.1 vCPU-minutes.", "A calculation may also rest on runs that weren't added for it."]}}